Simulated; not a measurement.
{"formula": "Cd2TeSe", "space_group": "I-42d", "property": "point defect", "of": {"defect": "interstitial H"}, "method": {"name": "DD-RSH-CAM supercell at one k-point, with the atoms held where r²SCAN+rVV10 left them after a search in PBEsol, and corrected for its size", "program": "VASP 6.6.1, with our DFT code for the band gap and the permittivities, and pydefect 0.10.1 for the correction", "known_error": "Hydrogen's levels were 0.13 eV from measured ones on average in eight semiconductors."}, "notes": ["Charges from +1 to −1 were calculated, in a supercell of 48 atoms whose images lie 11.8 Å apart. There, at one mean-value k-point, away from Γ, VASP relaxed ten defect structures with PBEsol, and then, with r²SCAN+rVV10, the best at each charge that the defect held. A relaxation stops, often at its first step in the second functional, once it is predicted to gain under 4 meV more in the first or 8 meV in the second, and that gain is counted. One that runs out of steps may have up to 50 meV left. The size correction (after Kumagai and Oba) uses a static permittivity of 10.3.", "Only its likeliest places were calculated, so a lower one may have been missed. Only the nearest neighbours are listed, so longer bonds may be left out.", "The remaining notes are on the crystal's structure and ground state.", "Without spin–orbit coupling, a narrow gap in r²SCAN+rVV10 of a compound of Sb, Te, Hg or Tl can be too wide as well as too narrow.", "With spin–orbit coupling a gap in r²SCAN+rVV10 is usually too narrow, so it needn't be nearer the real one than the gap without."], "structure": {"cell": {"a": 6.308, "c": 12.609}, "sites": [["Cd", "8d", 0.2721, 0.25, 0.125], ["Te", "4a", 0, 0, 0], ["Se", "4b", 0, 0, 0.5]], "relaxed_in": "r²SCAN+rVV10", "starting_structure": "a calculated one from the Alexandria database"}, "values": {"host_band_gap_eV": 1.88, "stable_charges": [1, -1], "transition_levels": [{"charges": "+1/-1", "above_valence_band_eV": 1.67, "below_conduction_band_eV": 0.21}]}, "ground_state": {"method": "r²SCAN+rVV10", "program": "our DFT code", "energy_above_hull_meV_per_atom": 7, "magnetic_order": "none"}, "notes_on_the_results": {"notes": ["VASP then ran DD-RSH-CAM on three of the defect's structures and on the perfect cell, with the atoms held. Those are the states that were stable in r²SCAN or might become so, and the hybrid hasn't tested any other charge. The valence-band top is the perfect cell's highest level, moved by r²SCAN's step from its k-point to the true top, and the gap of 1.9 eV is DD-RSH-CAM's by our DFT code. These values leave out spin–orbit coupling, which narrows the ground state's gap by 0.19 eV. DD-RSH-CAM's share of exact exchange falls from 100% at short range to 14% at long range, which is the inverse of the crystal's electronic permittivity, and is half way between at 0.4 Å.", "As the Fermi level rises through the gap, the defect's charge goes from +1 to −1. (+1/−1) lies 1.67 eV above the valence-band top and 0.21 eV below the conduction-band bottom. It takes more than one electron at once (negative U), and there the charge 0 lies 0.20 eV higher by a hydrogen-like estimate.", "Counting from the valence-band top, the study from r²SCAN+rVV10's energies, in HSE06's gap of 1.5 eV, has (+1/−1) at 1.25 eV. That puts (+1/−1) 0.22 eV below HSE06's conduction-band bottom.", "At a charge of +1, it has 1 Se at 1.49 Å, and one Cd atom has moved 0.8 Å away from it. At a charge of −1, it has 2 Cd at 1.94 Å."]}, "run_times": {"this_property": ["Our DFT code, r²SCAN DFPT permittivity and Born charges with their ground state (8 atoms, 5×5×5 k-mesh, 7×7×7 k-mesh for the density and further k-points of its own for the field's response): 1.8 min on 16 vCPUs (AMD EPYC).", "Our DFT code, RPA@r²SCAN dielectric matrix at one q-point with its ground state (8 atoms, 4 k-points, 1,046 empty bands, 150 eV screening cutoff): 41 s on 16 vCPUs (Intel Xeon).", "Our DFT code, DD-RSH-CAM single point (8 atoms, 75 k-points): 79 s on 16 vCPUs (Intel Xeon).", "Our DFT code, r²SCAN single point, 2 runs (8 atoms): 8 s (36 k-points) and 12 s (147 k-points) on 4 vCPUs (AMD EPYC).", "Our DFT code, r²SCAN single point with band energies, 3 runs (8 atoms): from 8 s (75 k-points, bands at 4 k-points) to 13 s (36 k-points, bands at 39 k-points) on 4 vCPUs (AMD EPYC), summing to 30 s.", "Our DFT code, HSE06 single point (8 atoms, 75 k-points): 37 s on 16 vCPUs (AMD EPYC).", "Our DFT code, r²SCAN DFPT Γ-point phonons, permittivity and Born charges with their ground state (8 atoms, 5×5×5 k-mesh, 7×7×7 k-mesh for the density and further k-points of its own for the field's response): 2.1 min on 16 vCPUs (AMD EPYC).", "pydefect, finite-size charge corrections, 16 runs: 2 to 4 s each on 4 vCPUs, summing to 38 s.", "Its runs, timed or not, include those on the perfect crystal, and the semilocal search for the defect's structures."]}}